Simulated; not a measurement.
{"material": "amorphous Hf₅₄Bi₂₈Si₁₈ oxide", "nominal_atomic_percent": {"Bi": 9.79, "Hf": 18.88, "O": 65.03, "Si": 6.29}, "how_its_cells_were_made": "The learned potential PET-MAD-S 1.6 cooled 6 melts of about 101 atoms (starting temperature 4400 to 4500 K) at 97 to 99 K/ps, with its pressure corrected to DFT's, to 45% of their starting temperature, and then to 300 K in a few ps. VASP, in r²SCAN+rVV10 without spin, then relaxed each glass's atoms and volume at 0 K. Springs kept the hot anions from pairing. So fast a quench leaves more disorder than a real glass has, and the composition may really crystallise or unmix.", "cell": "Number 1 of 6. One cell's values scatter about the glass's.", "atoms_in_the_cell": {"Bi": 10, "Hf": 19, "O": 65, "Si": 6}, "structure": {"method": "A learned potential's quench, last relaxed in r²SCAN+rVV10 by our DFT code.", "cubic_cell_side_angstrom": 11.26, "positions_angstrom": {"Bi": [[5.74, 1.33, 0.6], [10.94, 4.61, 9.8], [3.14, 3.87, 8.14], [7.58, 0.75, 8.94], [0.21, 11.15, 3.26], [7.08, 4.41, 10.11], [7.36, 9.06, 11.14], [7.0, 4.86, 3.99], [2.56, 7.14, 8.41], [8.23, 10.27, 5.52]], "Hf": [[10.63, 8.52, 0.05], [4.92, 11.12, 4.06], [9.97, 0.7, 0.35], [0.18, 9.79, 7.74], [4.24, 5.21, 1.53], [0.13, 1.49, 8.7], [3.4, 0.21, 6.96], [1.21, 5.98, 1.03], [8.76, 7.29, 8.24], [2.43, 10.46, 10.28], [2.13, 5.54, 4.72], [10.3, 4.59, 6.54], [9.68, 3.73, 1.72], [4.23, 2.95, 5.08], [2.8, 8.4, 2.2], [8.15, 1.23, 3.04], [1.74, 2.12, 0.12], [2.11, 8.74, 5.28], [5.44, 7.96, 3.74]], "O": [[2.44, 3.47, 3.97], [7.59, 2.49, 7.66], [3.92, 9.22, 9.5], [2.79, 9.65, 0.71], [8.74, 3.75, 5.64], [0.5, 4.63, 5.32], [6.64, 2.33, 10.1], [3.25, 10.5, 5.22], [5.03, 8.5, 7.2], [9.56, 1.29, 9.64], [9.56, 5.42, 8.39], [9.19, 10.11, 10.84], [9.13, 5.59, 2.73], [0.7, 7.1, 4.33], [4.48, 6.13, 7.99], [1.56, 1.44, 2.2], [8.86, 7.64, 10.17], [6.3, 0.55, 2.77], [1.49, 5.21, 8.32], [6.28, 10.97, 10.7], [4.95, 1.08, 5.7], [9.62, 8.97, 7.77], [8.84, 4.3, 11.25], [0.19, 4.52, 1.79], [9.32, 7.99, 1.49], [11.24, 9.04, 5.72], [10.87, 3.16, 7.79], [3.9, 1.59, 3.39], [2.16, 6.95, 6.36], [0.64, 9.27, 9.71], [10.92, 10.44, 1.4], [9.4, 7.93, 4.14], [5.63, 6.73, 5.39], [8.06, 1.15, 0.96], [6.24, 3.39, 5.53], [9.07, 10.75, 3.71], [5.8, 4.61, 0.46], [10.04, 6.68, 6.3], [0.02, 6.6, 10.68], [2.96, 2.19, 6.7], [4.66, 7.14, 1.97], [4.96, 4.35, 3.35], [3.48, 4.59, 6.0], [2.15, 9.42, 7.21], [1.65, 9.52, 3.42], [6.7, 9.02, 9.07], [6.33, 9.69, 4.71], [7.19, 7.33, 2.96], [10.05, 1.7, 2.41], [4.47, 9.57, 2.87], [1.62, 2.85, 9.53], [0.94, 7.92, 1.35], [3.09, 3.25, 1.38], [2.47, 5.94, 2.64], [1.86, 0.29, 8.37], [5.05, 10.98, 8.01], [2.87, 5.61, 0.03], [10.7, 0.26, 7.29], [7.93, 3.23, 2.91], [7.03, 6.67, 7.55], [0.69, 0.52, 10.63], [3.43, 7.65, 4.24], [10.91, 2.59, 0.24], [7.85, 1.26, 5.24], [3.29, 0.93, 10.89]], "Si": [[8.81, 7.18, 2.77], [5.21, 9.44, 8.55], [5.53, 6.94, 7.0], [10.65, 7.61, 5.12], [7.6, 2.65, 6.09], [2.68, 2.46, 2.75]]}}, "density": {"method": "The volume that VASP's r²SCAN+rVV10 gave after the learned potential's quench.", "known_error": "It was 4% from the measured density (root mean square) in 45 oxide glasses and dense films.", "g_per_cm3": 7.78}, "thermal_conductivity": {"method": "Calculated by the harmonic theory of Allen and Feldman, in r²SCAN+rVV10 without spin, by our plane-wave PAW DFT code. That relaxed the cell's atoms again at its volume, to 0.003 eV/Å, and found its force constants by perturbation theory, at 500 eV and Γ. They were interpolated to 4×4×4 wavevectors, with the long-ranged forces of the Born charges. A mode's diffusivity sums its couplings to the others by the heat flux, and we gave that sum's delta function a Gaussian's standard deviation of 1 meV, which is four spacings of the lower half of the modes. The modes have Bose–Einstein statistics, and the structure is frozen at every temperature. Anharmonicity, the long free paths of sound waves, any electrons' heat and a film's interfaces are left out.", "known_error": "It usually reads low, and it failed its check on films. For about 55 bulk oxide glasses at room temperature, it gave a median 0.8 of the measured value, and 0.65 to 1.1 for eight in ten. About a quarter of those were measured as diffusivities, which we multiplied by our own heat capacities. For 19 oxide and nitride films the median was 0.8 too, but that range was 0.5 to 1.6, and it predicted the changes between one laboratory's films no better than assuming none. In–Zn and In–Ga–Zn oxides read 0.45 to 0.75, and no oxide of Hf or Zr could be checked. Other temperatures are nearly unchecked, and the cold values can be much lower still, as Si₃N₄'s was at 100 K.", "at_300_k_w_per_m_k": 0.593, "along_x_y_and_z_at_300_k_w_per_m_k": [0.59, 0.624, 0.566], "by_temperature_w_per_m_k": {"100 K": 0.308, "150 K": 0.415, "200 K": 0.494, "250 K": 0.552, "300 K": 0.593, "400 K": 0.645, "500 K": 0.675, "600 K": 0.693}}, "dielectric_response": {"method": "Perturbation theory in r²SCAN+rVV10 by our DFT code, on a shifted 2×2×2 mesh, with the ions' part from the harmonic modes at Γ. One soft mode can dominate that part in a cell.", "known_error": "These weren't themselves checked against measurements. In 356 oxide cells both constants were a median 2% above those of a method in VASP, whose static constant erred by about 25% against measured oxides. That one was 1.6 to 1.8 times too high for five of nine films with much La or Zr, and only 0.4 to 0.6 of the four highest measured constants, those of Nb₂O₅, SrTa₂O₆, LaLuO₃ and a bismuth borate.", "electronic_dielectric_constant": 4.09, "static_dielectric_constant": 18.1, "mean_born_charges_e": {"Bi": 3.9, "Hf": 4.88, "O": -2.36, "Si": 3.6}}, "run_times": ["r²SCAN+rVV10 relaxation, perturbation theory with a field and Allen–Feldman sums in our DFT code (100 atoms): 987 s on 16 vCPUs (AMD EPYC)."]}